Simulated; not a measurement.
{"fragment": "Rh(hfac)(CO)", "formula": "RhC6HO3F6", "abbreviations": {"hfac": "hexafluoroacetylacetonate, C5HO2F6"}, "face": "Rh(211)", "about": "Part of a network of reactions for the thermal atomic layer deposition of Rh on itself. The slab was cut from the crystal at rev-vdW-DF2's lattice (a = 3.811 Å), and is 8.4 Å thick, with its lowest 50% of atoms held. It has (111) terraces three atoms wide, between (100) steps. In rev-vdW-DF2's tests of this slab with Cl, CO and an adatom, a finer k-mesh than the energies' moved an energy of adsorption by up to 0.02 eV (1.3%), a wider cell (where the site was the same) by 0.006 eV (0.4%), and more held layers by 0.03 eV (1.7%), where the percentages are of those energies' mean size. The clean slab has no moment in rev-vdW-DF2, but r²SCAN+rVV10 has a magnetic state that is 2 meV an atom lower, which isn't used.", "method": "Plane-wave PAW DFT. rev-vdW-DF2 made the structures and vibrations, from starts that learned potentials proposed, and r²SCAN+rVV10, optB88-vdW and RPBE are single points on those structures. optB88-vdW is close kin to rev-vdW-DF2, so their agreement shows little, and RPBE has no dispersion, so it binds large fragments too weakly. A star marks what is adsorbed. Each fragment is alone in its cell on a clean face, where a film that grows is crowded and rough. Energies are electronic, with no zero-point energy unless they say so. The slab is Rh120, with its lowest 60 atoms held, in a cell of 1.78 nm² by 25 Å, with a dipole correction. Its k-mesh is 2×2 shifted for structures and 2×2 shifted for energies, which are extrapolated from a Gaussian smearing of 0.2 eV. Each energy had a search for lower electronic states. rev-vdW-DF2's also tested for a magnet, and the other methods have spin only where it found one. Free molecules and solids were relaxed in rev-vdW-DF2 too, in cells and meshes of their own, and each method has one cutoff for them and the slab. Atoms count as bonded within 1.22 times the sum of their covalent radii plus 0.1 Å, and hollows of different stacking aren't told apart. Wavenumbers are with the slab held still, so by the reduced mass the stretch of a bond to one of its atoms is too low, by up to about half where that atom is much the lighter.", "search": "The learned potential PET-MAD relaxed 112 starts, which were made by docking it at random sites. It then tried 96 changes to the lowest. Another learned potential relaxed 144 more starts. DFT relaxed 4 of the proposed structures.", "known_errors": ["Against 9 binding energies of H, O and small molecules on Ru, Rh and Ir, derived from measurements, the mean absolute error was 0.33 eV (29% of the mean size) in rev-vdW-DF2, 0.49 (43%) in r²SCAN+rVV10, 0.33 (29%) in optB88-vdW and 0.29 (25%) in RPBE. In rev-vdW-DF2, all of them were too strong. RPBE's error is mostly that of NH₃ and two alkanes, which it binds too weakly or not at all. In rev-vdW-DF2, 7 differences between them of over 0.2 eV (0.61 on average) were 25% off, and 100% had the right sign. So rev-vdW-DF2 missed our pass mark (0.2 eV and 25%, with differences under 50% off and 85% right in sign). Trends between faces are barely tested. No measured case had a halogen, a precursor or a large ligand, or was on Mo or a compound.", "In all 26 whole reactions that were checked against tabulated enthalpies (of metal halides, carbonyls and RuO₄), all four methods put the way from the gaseous precursor to the film too far uphill, by a mean 1.6 to 1.9 eV a molecule (47% to 57% of the mean size). Their spread doesn't show this error, and how it's shared among the steps is unknown.", "A random 75 early fragments were searched again, about three times as hard and from another seed. In rev-vdW-DF2 that found a state over 0.1 eV lower (3% of a mean formation energy) in 6 of them, by at most 0.8 eV. The larger ones among them had had about 50 to 65 starts on PET-MAD, where later ones have 112."], "first_starts_that_became_something_else_on_PET-MAD": {"Rh(CO)* + hfac*": 2, "Rh(CF3C(O)CC(CF3)O)(CO)* + H*": 2, "Rh(CF3C(O)CHC(CF3)(O)CO)*": 2, "Rh(CF2C(O)CHC(CF3)O)(CO)* + F*": 1, "others": 2}, "formation_energy_eV": {"reaction": "Rh(solid) + 6 CH4(g) + 3 H2O(g) + 6 HF(g) → Rh(hfac)(CO)* + 17.5 H2(g)", "rev-vdW-DF2": 9.13, "r²SCAN+rVV10": 9.58, "optB88-vdW": 8.66, "RPBE": 12.59, "range": "3.93 eV, 39% of their mean size (0.92 eV without RPBE)", "signs": "agree"}, "in_rev-vdW-DF2": {"bonded": "Rh to 5 Rh; C to 1 Rh (×3); O to 1 Rh", "bonds_to_the_slab_Å": {"Rh1–Rh(s)": [2.63, 2.69, 2.7, 2.7, 2.72], "C2–Rh(s)": [1.99], "O4–Rh(s)": [2.01], "C5–Rh(s)": [2.21], "C6–Rh(s)": [2.2]}, "own_bonds_Å": {"Rh1–C2": 1.99, "C2–O3": 1.18, "O4–C5": 1.32, "C5–C6": 1.45, "C6–C8": 1.44, "Rh1–O9": 2.12, "C8–O9": 1.26, "C8–C10": 1.55, "C10–F11": 1.35, "C10–F12": 1.35, "C10–F13": 1.36, "C5–C14": 1.54, "C14–F15": 1.36, "C14–F16": 1.35, "C14–F17": 1.36}, "bader_charge_e": -0.81, "bader_charges_e": {"Rh1": 0.32, "C2": 0.82, "O3": -1.07, "O4": -0.98, "C5": 0.64, "C6": -0.1, "C8": 0.86, "O9": -1.08, "C10": 1.75, "F11": -0.64, "F12": -0.61, "F13": -0.64, "C14": 1.75, "F15": -0.64, "F16": -0.65, "F17": -0.61}, "work_function_eV": {"clean": 5.14, "with_it": 5.61}, "d_band_centre_of_the_bonded_atoms_when_clean_eV": -1.72, "largest_move_of_a_slab_atom_Å": 0.12, "wavenumbers_cm-1": "26 32 36 42 47 54 57 77 83 103 117 131 168 192 197 218 230 257 294 319 341 361 361 381 383 417 441 482 506 542 559 620 642 669 708 771 824 871 1000 1062 1071 1079 1107 1114 1172 1213 1287 1418 1469 1803 3072", "poses_and_their_eV_above_it_on_the_structures_mesh": [["Rh to 5 Rh; C to 2 Rh; O to 1 Rh (×2); C to 1 Rh (×3)", -0.01], ["Rh to 5 Rh; C to 1 Rh (×3); O to 1 Rh", 0.0], ["Rh to 5 Rh; C to 1 Rh (×4); O to 1 Rh", 0.14], ["Rh to 3 Rh; C to 1 Rh (×3); C to 2 Rh", 0.28]], "structure_Å": "Rh1 0.00 0.00 0.87; C2 -0.74 -1.65 1.69; O3 -0.49 -2.27 2.66; O4 4.38 -0.02 2.01; C5 4.50 1.30 2.06; C6 3.41 2.24 2.25; H7 3.69 3.21 2.66; C8 2.02 1.92 2.36; O9 1.47 0.80 2.17; C10 1.10 3.04 2.91; F11 -0.12 3.01 2.32; F12 0.92 2.85 4.23; F13 1.61 4.29 2.74; C14 5.87 1.76 2.60; F15 6.09 3.09 2.42; F16 6.89 1.08 2.04; F17 5.92 1.53 3.94; Rh(s) -0.25 1.37 -1.43; Rh(s) 0.29 -1.31 -1.40; Rh(s) 2.14 0.45 -0.72; Rh(s) -2.40 0.90 0.03; Rh(s) -1.91 -1.78 0.09; Rh(s) 4.54 -0.43 0.06; Rh(s) 3.98 2.23 0.12"}, "run_times": ["a search for a fragment's poses with the learned potential PET-MAD (137 atoms): 1,589 s on 16 vCPUs (Intel Xeon).", "relaxations with a learned potential, and not DFT (137 atoms): 31 s on one shared H100.", "rev-vdW-DF2 relaxation of a slab, 5 runs (120 to 137 atoms): 124 to 854 s each on 16 vCPUs (AMD EPYC, Intel Xeon).", "rev-vdW-DF2 single point on a slab, with a search for lower electronic states, 4 runs (120 to 137 atoms): 351 to 1,019 s each on 16 vCPUs (AMD EPYC, Intel Xeon).", "r²SCAN+rVV10 single point on a slab, with a search for lower electronic states, 2 runs (120 to 137 atoms): 295 to 611 s each on 16 vCPUs (AMD EPYC, Intel Xeon).", "optB88-vdW single point on a slab, with a search for lower electronic states, 2 runs (120 to 137 atoms): 85 to 124 s each on 16 vCPUs (AMD EPYC).", "RPBE single point on a slab, with a search for lower electronic states, 2 runs (120 to 137 atoms): 91 to 174 s each on 16 vCPUs (AMD EPYC, Intel Xeon).", "rev-vdW-DF2 force constants of an adsorbate by finite differences in the DFT code, 3 runs (137 atoms): 1,655 to 5,571 s each on 16 vCPUs (AMD EPYC, Intel Xeon)."]}